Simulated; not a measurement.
{"formula": "Ta5NbC4", "space_group": "C2/m", "property": "relaxed structure and formation energy", "method": {"name": "r²SCAN", "program": "dft", "known_error": "On alloys and other crystals with few anions or none in our tests, it missed measured formation enthalpies by 0.05 eV per atom and volumes by 1.5% on average. Its competing phases and elements may have used any of our builds. Put on one zero, their energies agreed within 0.13 meV per atom in nine of ten, but about one magnetic run in fifty ended in another state."}, "notes": ["A learned potential took the relaxation's first steps, and DFT finished it. No distortion of lower symmetry was looked for, except any that an order of spins or orbitals brings, so the crystal may be unstable against one.", "The values with spin–orbit coupling rest on a further run, with no atom moved. All the others leave it out.", "The hull is built from a list of measured and predicted phases of these elements, in the same method. Most of those were relaxed by a learned potential and then loosely by DFT, which in a few left the potential's cell as it was.", "In our tests the cohesive energies of 22 transition metals missed by 0.4 eV per atom on average, and a compound carries its elements' errors in proportion.", "The states at the Fermi level are averaged over about 0.1 eV.", "A label such as Ta1 counts that element's sites, in the structure's order.", "The formation energy is relative to bcc Ta, bcc Nb and graphite.", "Our list of phases has no other structure of this formula, so none was compared."], "structure": {"cell": {"a": 13.637, "b": 3.111, "c": 6.247, "beta": 103.75}, "sites": [["Ta", "2a", 0, 0, 0], ["Ta", "4i", 0.3328, 0, 0.1714], ["Ta", "4i", 0.3345, 0, 0.6571], ["Nb", "2c", 0, 0, 0.5], ["C", "4i", 0.1673, 0, 0.5853], ["C", "4i", 0.4967, 0, 0.245]], "relaxed_in": "r²SCAN", "before_relaxation": {"source": "a calculated one from the Alexandria database", "space_group": "C2/m", "cell": {"a": 13.719, "b": 3.125, "c": 6.28, "beta": 103.81}, "sites": [["Ta", "2a", 0, 0, 0], ["Ta", "4i", 0.3331, 0, 0.1717], ["Ta", "4i", 0.3346, 0, 0.6564], ["Nb", "2c", 0, 0, 0.5], ["C", "4i", 0.1677, 0, 0.5863], ["C", "4i", 0.4968, 0, 0.2442]]}}, "values": {"formation_energy_eV_per_atom": -0.622, "energy_above_hull_meV_per_atom": 85, "cohesive_energy_eV_per_atom": 8.29, "band_gap_eV": 0.0, "states_at_fermi_level_per_eV_per_atom": 0.23, "unenhanced_sommerfeld_coefficient_mJ_per_K2_per_mol_of_atoms": 0.55, "density_g_per_cm3": 13.49, "volume_Å3_per_atom": 12.87, "magnetic_order": "none", "formation_energy_with_spin_orbit_eV_per_atom": -0.626, "band_gap_with_spin_orbit_eV": 0.0, "states_at_fermi_level_with_spin_orbit_per_eV_per_atom": 0.24, "dimensions_of_bonding": 3, "is_polar": false, "nearest_neighbours_Å": {"Ta–C": 2.17, "Nb–C": 2.22}, "neighbours": {"Ta1": "4 C at 2.19 Å, 10 Ta (2 at 3.11, 4 at 3.13 and 4 at 3.15 Å) and 2 Nb at 3.12 Å", "Ta2": "3 C (1 at 2.17 and 2 at 2.18 Å), 10 Ta at 3.03 to 3.22 Å and 2 Nb at 3.10 Å", "Ta3": "4 C (2 at 2.17, 1 at 2.22 and 1 at 2.24 Å), 10 Ta at 3.03 to 3.22 Å and 2 Nb at 3.09 Å", "Nb": "6 C at 2.22 Å, 10 Ta (4 at 3.09, 4 at 3.10 and 2 at 3.12 Å) and 2 Nb at 3.11 Å [NbC₆ octahedron]", "C1": "5 Ta (2 at 2.17, 2 at 2.18 and 1 at 2.22 Å) and 1 Nb at 2.22 Å", "C2": "4 Ta (1 at 2.17, 2 at 2.19 and 1 at 2.24 Å) and 2 Nb at 2.22 Å"}, "lowest_mixture_of_other_formulas": [{"formula": "Ta4C3", "space_group": "R-3m", "share_of_atoms": 0.467, "formation_energy_eV_per_atom": -0.715, "structure_is_from": "our own calculations"}, {"formula": "Ta2C", "space_group": "P-3m1", "share_of_atoms": 0.35, "formation_energy_eV_per_atom": -0.698, "structure_is_from": "the Materials Project"}, {"formula": "Nb6C5", "space_group": "C2/m", "share_of_atoms": 0.183, "formation_energy_eV_per_atom": -0.699, "structure_is_from": "the Materials Project"}], "energy_above_that_mixture_meV_per_atom": 85}, "notes_on_the_results": {"notes": ["Through its 4 C, Ta1 shares edges with 2 Ta and 2 Nb, and corners with 8 Ta (Ta–C–Ta 90 to 92°) and 4 Nb. Through its 3 C, Ta2 shares edges with 1 Ta and 2 Nb, and corners with 9 Ta (Ta–C–Ta 91 to 179°). Through its 4 C, Ta3 shares edges with 3 Ta and 2 Nb, and corners with 9 Ta (Ta–C–Ta 90 to 179°) and 1 Nb. Through its 6 C, Nb shares edges with 10 Ta and 2 Nb, and corners with 6 Ta.", "No lower state came from starting with parallel spins.", "Its electrons could fill whole bands, but these overlap the next by at least 1.21 eV."]}, "run_times": {"relaxation_and_ground_state": ["The learned potential PET-MAD, first guess at the structure, which DFT may not use (10 atoms): 14 s on 4 vCPUs (AMD EPYC).", "r²SCAN single point, 5 runs (10 atoms): from 6 s (288 k-points, light settings) to 49 s (288 k-points, spin-polarised, light settings) on 4 vCPUs, summing to 2.1 min.", "r²SCAN relaxation (10 atoms, 288 k-points, 5 steps): 21 s on 4 vCPUs (Intel Xeon 6975P-C).", "r²SCAN relaxation (10 atoms, 756 k-points, 4 steps): 33 s on 16 vCPUs (Intel Xeon).", "r²SCAN single point with band energies (10 atoms, 405 k-points, bands at 463 k-points): 8 s on 16 vCPUs (AMD EPYC).", "r²SCAN single point with density of states (10 atoms, 200 k-points, 1,600-point k-mesh for the density of states): 21 s on 4 vCPUs (Intel Xeon Platinum 8488C).", "r²SCAN+SOC single point with density of states (10 atoms, 200 k-points, 1,600-point k-mesh for the density of states): 50 s on 16 vCPUs (AMD EPYC).", "Together these used 36 vCPU-minutes."]}}